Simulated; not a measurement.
{"material": "amorphous Ta₀.₈Nb₀.₂O₁.₅₂N₀.₆₅ on monolayer MoS₂", "family": "amorphous insulators on monolayer channels", "design": {"channel": "MoS2", "host": "Ta", "guest": "Nb", "share": 0.2, "nitrogen": 0.3}, "what": "one cell of amorphous Ta₀.₈Nb₀.₂O₁.₅₂N₀.₆₅", "formula": "Nb6Ta24N20O45", "method": "Quenched from the melt with the learned potential PET-MAD, which also gave the vibrations, and relaxed with its cell in r²SCAN (our DFT code). The gap with vibrations is from one snapshot, so its difference from the gap at rest is noisy. A gap is at Γ. It passes over one filled level for every 20 anions, and up to as many empty ones that are spread over fewer than ten atoms. The optical permittivity is from r²SCAN in VASP.", "check_against_measurements": {"summary": "This method failed its check, against 20 barriers for holes by photoemission on MoS₂ and WS₂ of one or more layers. A change of insulator was 1.31 eV off (root mean square), where 0.5 was allowed and predicting no change gives 1.28. The values were 1.0 eV off, and the worst, one each of TiO₂ and ZnO, 2.5 eV. Three changes of channel on silica were 0.95 eV off, against 0.57. Six conduction edges by internal photoemission were from 0.4 eV too low to 1.4 eV too high. These figures are from before hydrogen was tethered to the anions in the melt. The channel's gap, which the barrier for electrons subtracts, is unchecked, as are the density, the permittivity and the bonds.", "properties": {}}, "caveats": ["By our own rule, a cell is partly crystallised if its cations' strongest Bragg peak is over half a perfect crystal's. Glassy ones have 0.15 to 0.4 of it, and some lie between.", "The hybrid's gaps of these glasses can miss those of real films by about 2 eV either way. Silica's is 9.9 eV against a measured 8.9 (Afanas'ev and Stesmans, 2000)."], "quench_ps": 13.8, "partly_crystallised": false, "density_g_cm3": 7.088, "optical_permittivity_zz": 5.254, "gap_ev": {"r2scan": 2.434, "hse06": 3.19, "dielectric_dependent_pbe0": 3.493, "dielectric_dependent_pbe0_with_vibrations": 3.394}, "cations": {"Nb": {"anions_around": 5.5, "median_bond_angstrom": 1.999}, "Ta": {"anions_around": 5.375, "median_bond_angstrom": 1.992}}, "largest_force_left_ev_angstrom": 0.021, "structure_from_learned_potential": {"lattice_angstrom": [[11.197, 0.0, 0.0], [0.0, 11.197, 0.0], [0.0, 0.0, 11.197]], "sites_fractional": [["O", 0.1125, 0.1758, 0.7677], ["Nb", 0.6358, 0.438, 0.8821], ["O", 0.9574, 0.9152, 0.8192], ["O", 0.2001, 0.9542, 0.7982], ["Ta", 0.0523, 0.2037, 0.9228], ["O", 0.4278, 0.0347, 0.8793], ["N", 0.828, 0.5624, 0.8183], ["O", 0.5818, 0.4842, 0.5821], ["Ta", 0.6504, 0.4563, 0.2206], ["O", 0.3266, 0.9774, 0.1078], ["Ta", 0.2296, 0.0998, 0.6605], ["Ta", 0.1307, 0.7443, 0.3059], ["Ta", 0.0805, 0.8678, 0.7028], ["N", 0.4176, 0.5652, 0.0808], ["N", 0.9867, 0.6774, 0.2164], ["Ta", 0.4103, 0.6271, 0.2369], ["O", 0.2913, 0.569, 0.8523], ["Nb", 0.8879, 0.7181, 0.8153], ["O", 0.3917, 0.3523, 0.4766], ["O", 0.7562, 0.0606, 0.2949], ["O", 0.34, 0.793, 0.9249], ["N", 0.0472, 0.5029, 0.6621], ["N", 0.9059, 0.7622, 0.9885], ["O", 0.9632, 0.7471, 0.6619], ["Nb", 0.1481, 0.4486, 0.2273], ["N", 0.5099, 0.3365, 0.8791], ["Ta", 0.5559, 0.1544, 0.1064], ["Ta", 0.4294, 0.6438, 0.9349], ["Ta", 0.8774, 0.9394, 0.9788], ["N", 0.0885, 0.9822, 0.5839], ["O", 0.2108, 0.7508, 0.6595], ["O", 0.3347, 0.9712, 0.6057], ["O", 0.5593, 0.9943, 0.1916], ["Ta", 0.8247, 0.6558, 0.2794], ["Ta", 0.3884, 0.8379, 0.5156], ["O", 0.7563, 0.3423, 0.7969], ["Ta", 0.4377, 0.5105, 0.5066], ["N", 0.2106, 0.1674, 0.5051], ["N", 0.2422, 0.082, 0.284], ["Ta", 0.6233, 0.0503, 0.3976], ["O", 0.1117, 0.275, 0.0712], ["O", 0.6157, 0.1473, 0.9547], ["O", 0.7048, 0.9417, 0.5198], ["O", 0.5814, 0.2615, 0.6617], ["O", 0.4113, 0.6714, 0.4495], ["Ta", 0.5167, 0.1861, 0.7979], ["O", 0.4943, 0.4989, 0.3247], ["O", 0.7454, 0.8097, 0.7733], ["N", 0.4481, 0.7967, 0.2119], ["O", 0.0944, 0.5204, 0.0703], ["O", 0.6809, 0.3906, 0.3877], ["Ta", 0.3869, 0.9623, 0.2756], ["O", 0.7258, 0.9274, 0.0322], ["Ta", 0.9021, 0.4279, 0.752], ["Ta", 0.2448, 0.1711, 0.1295], ["N", 0.8492, 0.6195, 0.4399], ["O", 0.0766, 0.6795, 0.858], ["O", 0.1679, 0.7785, 0.1231], ["O", 0.9937, 0.0983, 0.3422], ["N", 0.0466, 0.4398, 0.3583], ["O", 0.9168, 0.1137, 0.9447], ["O", 0.3123, 0.5316, 0.619], ["O", 0.6222, 0.285, 0.1862], ["Nb", 0.6114, 0.8042, 0.1437], ["Ta", 0.325, 0.225, 0.3858], ["N", 0.2572, 0.3153, 0.252], ["Ta", 0.9907, 0.5372, 0.4882], ["Nb", 0.1255, 0.0148, 0.4106], ["Ta", 0.1885, 0.5953, 0.7229], ["N", 0.4663, 0.1274, 0.3496], ["Ta", 0.3046, 0.9551, 0.9391], ["O", 0.1003, 0.6616, 0.454], ["O", 0.6113, 0.036, 0.7365], ["O", 0.1776, 0.0854, 0.9829], ["Ta", 0.0557, 0.6814, 0.0484], ["O", 0.9647, 0.968, 0.1221], ["O", 0.6622, 0.4599, 0.0442], ["Ta", 0.6456, 0.8946, 0.6685], ["N", 0.2595, 0.8668, 0.3773], ["O", 0.7794, 0.8312, 0.2542], ["N", 0.0176, 0.8761, 0.3608], ["O", 0.9934, 0.3554, 0.8736], ["N", 0.3994, 0.2031, 0.0804], ["N", 0.6452, 0.6464, 0.2129], ["Nb", 0.8993, 0.9659, 0.2753], ["N", 0.4981, 0.9145, 0.4195], ["N", 0.2415, 0.5932, 0.2721], ["Ta", 0.6849, 0.3403, 0.5436], ["O", 0.5089, 0.8028, 0.6446], ["O", 0.6813, 0.1784, 0.4865], ["O", 0.5491, 0.5795, 0.834], ["O", 0.8445, 0.3899, 0.5834], ["O", 0.3595, 0.1856, 0.7264], ["O", 0.8127, 0.4891, 0.2246], ["O", 0.5641, 0.7536, 0.9959]]}, "structure_after_r2scan": {"lattice_angstrom": [[10.927, -0.044, 0.059], [-0.044, 11.411, 0.098], [0.059, 0.098, 11.088]], "sites_fractional": [["O", 0.0982, 0.1749, 0.763], ["Nb", 0.6284, 0.445, 0.8697], ["O", 0.9537, 0.9142, 0.8198], ["O", 0.1973, 0.9541, 0.7987], ["Ta", 0.0465, 0.2011, 0.9241], ["O", 0.437, 0.0326, 0.889], ["N", 0.8247, 0.5553, 0.8272], ["O", 0.5812, 0.4795, 0.5836], ["Ta", 0.6482, 0.4467, 0.2177], ["O", 0.3119, 0.9813, 0.1122], ["Ta", 0.2192, 0.0989, 0.6594], ["Ta", 0.1353, 0.7389, 0.3145], ["Ta", 0.0776, 0.8666, 0.7021], ["N", 0.4086, 0.5721, 0.0814], ["N", 0.9879, 0.676, 0.2198], ["Ta", 0.4233, 0.6331, 0.2374], ["O", 0.2881, 0.5749, 0.8533], ["Nb", 0.885, 0.7102, 0.8225], ["O", 0.377, 0.36, 0.4776], ["O", 0.7445, 0.0475, 0.3014], ["O", 0.3353, 0.7974, 0.9275], ["N", 0.0469, 0.5083, 0.6659], ["N", 0.902, 0.7582, 0.995], ["O", 0.9586, 0.7468, 0.665], ["Nb", 0.1602, 0.4521, 0.2302], ["N", 0.5051, 0.3399, 0.8568], ["Ta", 0.5681, 0.1566, 0.0946], ["Ta", 0.4269, 0.6535, 0.9359], ["Ta", 0.8795, 0.9327, 0.9808], ["N", 0.0806, 0.9827, 0.5833], ["O", 0.2149, 0.7582, 0.6572], ["O", 0.3305, 0.9749, 0.5984], ["O", 0.5482, 0.9989, 0.1663], ["Ta", 0.8186, 0.6528, 0.2764], ["Ta", 0.3884, 0.8396, 0.5174], ["O", 0.7363, 0.3574, 0.7458], ["Ta", 0.4395, 0.5118, 0.5031], ["N", 0.2052, 0.1685, 0.503], ["N", 0.2539, 0.0841, 0.2901], ["Ta", 0.6353, 0.0603, 0.4272], ["O", 0.1122, 0.2711, 0.0689], ["O", 0.6281, 0.1631, 0.9397], ["O", 0.7135, 0.9358, 0.534], ["O", 0.56, 0.2477, 0.6378], ["O", 0.427, 0.6757, 0.4497], ["Ta", 0.5138, 0.185, 0.79], ["O", 0.4957, 0.4937, 0.3214], ["O", 0.7422, 0.8048, 0.7879], ["N", 0.4517, 0.803, 0.213], ["O", 0.1019, 0.5206, 0.0745], ["O", 0.6784, 0.3811, 0.3917], ["Ta", 0.4, 0.9699, 0.2755], ["O", 0.7218, 0.9328, 0.032], ["Ta", 0.9037, 0.4307, 0.748], ["Ta", 0.2484, 0.1703, 0.129], ["N", 0.8403, 0.6173, 0.4379], ["O", 0.0749, 0.684, 0.8594], ["O", 0.1746, 0.7731, 0.1261], ["O", 0.9956, 0.0905, 0.3354], ["N", 0.0479, 0.4418, 0.3565], ["O", 0.9135, 0.106, 0.9548], ["O", 0.3122, 0.5402, 0.6175], ["O", 0.6353, 0.2795, 0.1845], ["Nb", 0.6142, 0.808, 0.1384], ["Ta", 0.3301, 0.2258, 0.3886], ["N", 0.2623, 0.3122, 0.2496], ["Ta", 0.9812, 0.5298, 0.4857], ["Nb", 0.1286, 0.0112, 0.4107], ["Ta", 0.1899, 0.6028, 0.7206], ["N", 0.4817, 0.1322, 0.3628], ["Ta", 0.3029, 0.9576, 0.9415], ["O", 0.0982, 0.6575, 0.4613], ["O", 0.6136, 0.0383, 0.7367], ["O", 0.1817, 0.0924, 0.9761], ["Ta", 0.0596, 0.6793, 0.0538], ["O", 0.9706, 0.9555, 0.1244], ["O", 0.6492, 0.4535, 0.038], ["Ta", 0.6448, 0.8932, 0.6824], ["N", 0.2598, 0.8663, 0.3767], ["O", 0.7766, 0.8246, 0.2517], ["N", 0.0164, 0.8709, 0.3652], ["O", 0.9721, 0.3459, 0.8754], ["N", 0.4068, 0.2036, 0.0756], ["N", 0.6355, 0.6444, 0.2068], ["Nb", 0.9004, 0.9573, 0.2789], ["N", 0.5047, 0.919, 0.4234], ["N", 0.25, 0.5936, 0.285], ["Ta", 0.6926, 0.3376, 0.5521], ["O", 0.502, 0.8082, 0.6553], ["O", 0.7251, 0.1782, 0.5066], ["O", 0.5435, 0.5842, 0.8298], ["O", 0.8634, 0.4014, 0.5692], ["O", 0.3479, 0.1766, 0.7375], ["O", 0.8105, 0.4897, 0.2194], ["O", 0.5671, 0.7565, 0.9887]]}, "run_times": ["r²SCAN and HSE06 on the channel in our DFT code, 2 runs (3 to 12 atoms): 8 to 30 s each on 16 vCPUs (AMD EPYC, Intel Xeon).", "melt, quench and vibrations of the glass with PET-MAD, 6 runs (95 atoms): 1,629 to 1,989 s each on 4 vCPUs (AMD EPYC).", "r²SCAN relaxation of the glass in our DFT code, 6 runs (95 atoms): 158 to 408 s each on 16 vCPUs (AMD EPYC, Intel Xeon).", "levels of the glass in our DFT code, once with HSE06 and twice with dielectric-dependent PBE0, 6 runs (95 atoms): 181 to 330 s each on 16 vCPUs (AMD EPYC, Intel Xeon).", "melt and quench of the film with PET-MAD, 16 runs (123 atoms): 749 to 2,502 s each on 4 vCPUs (AMD EPYC, Intel Xeon).", "relaxation of the sheet on the film with PET-MAD and D3, 16 runs (159 atoms): 162 to 1,075 s each on 4 vCPUs (AMD EPYC, Intel Xeon).", "r²SCAN+rVV10 relaxation of the stack in our DFT code, 16 runs (159 atoms): 79 to 148 s each on 16 vCPUs (AMD EPYC, Intel Xeon)."]}